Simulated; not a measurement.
{"material": "amorphous Al₇₂B₂₀Ti₈ oxide", "family": "silicate glasses and oxynitrides", "design": {"base": "Al", "second": "B", "second_percent": 20, "third": "Ti", "third_percent": 8, "fourth": null, "fourth_percent": 0, "nitrogen": 0}, "nominal_atomic_percent": {"Al": 28.35, "B": 7.87, "O": 60.63, "Ti": 3.15}, "method": "One cell of this glass, which learned potentials quenched from the melt and DFT then relaxed. One cell's values scatter about the glass's. Springs kept the hot anions from pairing. So fast a quench leaves more disorder than a real glass has, and the composition may really crystallise or unmix. VASP then calculated the cells in r²SCAN+rVV10 at one k-point, without spin. A cell counts as relaxed if no force is over 0.15 eV/Å. A learned potential proposes how the ions follow a strain or a field, and directions in which it slides are pinned. That can leave one cell's modulus a fifth too high. The moduli are Voigt's averages, an upper bound. Neighbours are counted within 1.32 times the cation's usual distance to its three nearest anions, and their means are over the cations. The mean bond length averages each kind of bond's median. The formation energy is from the elements' crystals and molecules, whose runs had their own cutoff and k-meshes, with no correction. The electrons' responses are plain r²SCAN's. The spectrum is of independent electrons on a finer mesh, with the empty bands raised by HSE06's shift. Tauc's line is fitted where α is 30,000 to 200,000 per cm, and no gap is given where it ends well below the cells' lowest transitions. The index is at 633 nm, from ε∞ in a finite field, with that spectrum's dispersion.", "check_against_measurements": {"summary": "Against measurements on dense films and bulk glasses of oxides and oxynitrides, this method's mean error, and its root-mean-square error in a change, were: density 1% low and 5% (45 cases); Young's modulus 18% low and 21% (29 cases); index 1% high and 3% (34 cases); dielectric constant κ 3% low and 37% (76 cases); Tauc gap 13% low and 23% (31 cases, and 1 with no value). Over amorphous materials of all sorts, they were 1% high and 2% for 50 bond lengths, and 1% high and 13% for 53 coordination numbers. No formation energy or thermal conductivity was compared.", "properties": {"density": {"bar": "met", "least_change_taken_as_resolved": "12%"}, "Young's modulus": {"bar": "missed, with an error in a change of 21% (23% among films), against a bar of 11% and 64% for predicting no change", "least_change_taken_as_resolved": "26%"}, "refractive index": {"bar": "missed, with an error in a change of 4.1% among films, against a bar of 3.5% and 19% for predicting no change", "least_change_taken_as_resolved": "7%"}, "dielectric constant κ": {"bar": "missed, with an error in a change of 37% (45% among films), against a bar of 15% and 90% for predicting no change", "least_change_taken_as_resolved": "45%"}, "Tauc gap": {"bar": "missed, with an error in a change of 23%, against a bar of 9% and 39% for predicting no change", "least_change_taken_as_resolved": "26%"}, "mean bond length": {"bar": "missed, with an error in a change of 2.7% among films, against a bar of 2% and 22% for predicting no change", "least_change_taken_as_resolved": "4%"}, "mean coordination number": {"bar": "missed, with an error in a change of 13% (15% among films), against a bar of 10% and 69% for predicting no change", "least_change_taken_as_resolved": "17%"}}}, "atoms_in_the_cell": {"Al": 28, "B": 8, "O": 60, "Ti": 3}, "density_g_per_cm3": 3.028, "youngs_modulus_gpa": 135.72, "mean_coordination": 4.385, "mean_bond_length_angstrom": 1.761, "formation_energy_ev_per_atom": -3.066, "static_dielectric_constant": 8.402, "refractive_index": 1.709, "tauc_gap_ev": 4.295, "bulk_modulus_gpa": 90.524, "shear_modulus_gpa": 54.283, "electronic_dielectric_constant": 2.866, "hse06_gap_between_levels_at_gamma_ev": 4.398, "failures": [], "structure_from_the_learned_potential": {"cubic_cell_side_angstrom": 10.218, "positions_angstrom": {"Al": [[8.71, 0.816, 6.71], [4.677, 2.619, 2.331], [6.33, 9.535, 6.99], [0.963, 8.881, 5.544], [0.793, 3.971, 4.223], [1.672, 7.169, 7.778], [6.458, 4.293, 0.863], [1.581, 1.298, 5.591], [6.682, 0.942, 4.244], [3.261, 3.609, 6.643], [8.026, 3.336, 3.435], [2.56, 6.546, 0.779], [4.758, 7.666, 2.044], [3.547, 3.756, 9.879], [7.401, 8.113, 2.625], [3.356, 0.859, 0.746], [10.063, 7.434, 0.685], [1.358, 1.64, 2.33], [4.282, 8.368, 9.101], [5.055, 5.124, 7.037], [8.951, 8.061, 7.494], [0.684, 5.095, 9.502], [7.315, 8.68, 9.901], [8.904, 5.398, 2.069], [1.829, 8.842, 2.639], [6.432, 1.501, 10.193], [7.661, 5.732, 9.052], [5.72, 4.08, 4.601]], "B": [[3.317, 5.078, 3.092], [3.155, 6.672, 5.656], [0.091, 2.238, 10.186], [5.643, 7.197, 4.885], [0.745, 4.763, 6.494], [9.194, 3.354, 8.233], [8.593, 0.518, 2.906], [9.093, 0.144, 0.452]], "O": [[9.599, 5.573, 0.449], [7.648, 9.782, 3.261], [8.122, 9.575, 7.558], [0.419, 8.339, 7.223], [3.599, 8.742, 2.975], [4.573, 10.031, 6.818], [6.162, 2.58, 3.475], [4.126, 7.336, 4.958], [3.592, 9.966, 9.469], [1.041, 5.38, 7.681], [1.322, 7.44, 1.686], [5.978, 8.709, 8.661], [7.336, 4.606, 2.37], [5.624, 1.501, 8.608], [6.382, 8.295, 1.203], [6.607, 5.506, 7.657], [3.942, 7.588, 0.416], [1.609, 3.836, 5.948], [7.106, 0.73, 5.914], [2.781, 1.898, 6.81], [1.086, 6.964, 9.523], [3.974, 4.227, 8.234], [8.809, 7.137, 2.252], [8.43, 1.626, 3.72], [3.04, 2.125, 2.142], [5.025, 0.412, 4.125], [6.037, 8.37, 5.62], [8.448, 7.025, 6.149], [0.035, 3.31, 9.184], [9.409, 0.539, 1.864], [0.6, 8.919, 3.863], [8.775, 4.673, 8.077], [7.33, 2.959, 0.209], [1.128, 2.165, 4.059], [0.09, 0.457, 6.045], [3.368, 7.453, 7.978], [2.262, 4.891, 0.116], [2.439, 9.961, 5.32], [1.883, 0.077, 1.594], [9.842, 1.031, 9.811], [8.31, 7.341, 8.958], [1.918, 7.203, 5.805], [9.612, 4.173, 3.143], [9.9, 4.864, 5.667], [0.586, 2.648, 1.126], [3.499, 5.471, 6.182], [7.628, 0.222, 0.101], [3.058, 2.094, 9.631], [5.137, 1.193, 1.185], [4.323, 4.188, 3.49], [3.677, 6.098, 2.239], [5.99, 5.849, 5.341], [9.246, 8.935, 0.283], [8.804, 2.371, 7.47], [2.037, 4.914, 3.456], [6.608, 5.798, 0.13], [4.977, 3.529, 6.085], [5.998, 7.368, 3.456], [4.791, 3.796, 0.924], [7.521, 3.992, 5.0]], "Ti": [[4.16, 9.373, 4.931], [7.946, 5.354, 6.229], [3.986, 1.041, 8.15]]}}, "structure_relaxed_by_dft": {"cubic_cell_side_angstrom": 10.218, "positions_angstrom": {"Al": [[8.704, 0.821, 6.72], [4.688, 2.607, 2.33], [6.329, 9.537, 6.986], [0.959, 8.87, 5.548], [0.806, 3.971, 4.222], [1.669, 7.173, 7.79], [6.464, 4.293, 0.856], [1.571, 1.286, 5.595], [6.687, 0.939, 4.244], [3.252, 3.604, 6.639], [8.037, 3.335, 3.443], [2.558, 6.556, 0.771], [4.758, 7.667, 2.035], [3.547, 3.748, 9.881], [7.395, 8.114, 2.627], [3.364, 0.848, 0.748], [10.071, 7.436, 0.698], [1.364, 1.637, 2.333], [4.287, 8.369, 9.091], [5.043, 5.119, 7.034], [8.952, 8.067, 7.501], [0.692, 5.092, 9.517], [7.322, 8.688, 9.899], [8.916, 5.4, 2.079], [1.827, 8.846, 2.646], [6.438, 1.507, 10.178], [7.628, 5.745, 9.039], [5.719, 4.073, 4.596]], "B": [[3.327, 5.077, 3.08], [3.145, 6.674, 5.658], [0.097, 2.242, 10.186], [5.642, 7.2, 4.883], [0.727, 4.771, 6.503], [9.173, 3.36, 8.243], [8.61, 0.51, 2.908], [9.102, 0.144, 0.443]], "O": [[9.626, 5.582, 0.469], [7.648, 9.781, 3.26], [8.119, 9.578, 7.567], [0.422, 8.348, 7.241], [3.597, 8.744, 2.974], [4.568, 10.026, 6.82], [6.166, 2.571, 3.472], [4.122, 7.341, 4.964], [3.603, 9.965, 9.471], [1.017, 5.395, 7.694], [1.329, 7.44, 1.702], [5.98, 8.711, 8.659], [7.351, 4.59, 2.358], [5.629, 1.491, 8.596], [6.384, 8.294, 1.2], [6.584, 5.532, 7.648], [3.944, 7.592, 0.404], [1.601, 3.849, 5.955], [7.099, 0.73, 5.92], [2.775, 1.894, 6.805], [1.116, 6.965, 9.542], [3.967, 4.218, 8.234], [8.804, 7.138, 2.259], [8.434, 1.625, 3.721], [3.052, 2.109, 2.154], [5.027, 0.41, 4.124], [6.042, 8.376, 5.618], [8.454, 7.029, 6.159], [0.025, 3.324, 9.191], [9.422, 0.533, 1.863], [0.595, 8.923, 3.866], [8.739, 4.679, 8.084], [7.334, 2.973, 0.168], [1.133, 2.158, 4.063], [0.079, 0.449, 6.045], [3.369, 7.464, 7.962], [2.274, 4.887, 0.125], [2.434, 9.952, 5.33], [1.886, 0.072, 1.59], [9.855, 1.032, 9.801], [8.303, 7.341, 8.957], [1.902, 7.2, 5.805], [9.619, 4.181, 3.159], [9.878, 4.864, 5.68], [0.596, 2.649, 1.13], [3.491, 5.472, 6.186], [7.631, 0.228, 0.101], [3.059, 2.086, 9.638], [5.147, 1.191, 1.173], [4.339, 4.186, 3.471], [3.685, 6.105, 2.23], [5.989, 5.846, 5.332], [9.262, 8.932, 0.276], [8.802, 2.378, 7.467], [2.05, 4.909, 3.455], [6.593, 5.804, 0.132], [4.966, 3.529, 6.077], [5.989, 7.373, 3.452], [4.799, 3.783, 0.918], [7.517, 3.99, 5.003]], "Ti": [[4.158, 9.372, 4.929], [7.939, 5.358, 6.228], [3.984, 1.037, 8.15]]}}, "run_times": ["melt and quench on the learned potential PET-MAD-S 1.6 (with VASP's single points, to correct its pressure), 6 runs (99 to 102 atoms): 7,430 to 9,478 s each on 4 vCPUs (AMD EPYC).", "r²SCAN+rVV10 relaxation in VASP, 6 runs (99 to 102 atoms): 229 to 487 s each on 16 vCPUs (AMD EPYC, Intel Xeon).", "r²SCAN response to a field in VASP, 4 runs (99 atoms): 725 to 1,051 s each on 16 vCPUs (AMD EPYC, Intel Xeon).", "r²SCAN+rVV10 force constants in VASP, 4 runs (99 atoms): 498 to 594 s each on 16 vCPUs (AMD EPYC, Intel Xeon).", "r²SCAN+rVV10 elastic constants in VASP, 6 runs (99 to 102 atoms): 529 to 1,018 s each on 16 vCPUs (AMD EPYC, Intel Xeon).", "HSE06 levels in VASP, 4 runs (99 atoms): 90 to 149 s each on 16 vCPUs (AMD EPYC, Intel Xeon).", "r²SCAN optical spectrum in VASP, 4 runs (99 atoms): 384 to 457 s each on 16 vCPUs (AMD EPYC, Intel Xeon)."]}